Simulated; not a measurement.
{"formula": "Sr3(BO3)P", "space_group": "P6_3/mmc", "property": "point defect", "of": {"defect": "O vacancy"}, "method": {"name": "HSE06 supercell at one k-point, with the atoms held where r²SCAN left them after a search in PBEsol, and corrected for its size", "program": "VASP 6.6.1, with our DFT code for the band gap and the permittivities, and pydefect 0.10.1 for the correction", "known_error": "Seven anion vacancies' levels were 0.5 eV from measured ones on average."}, "notes": ["Charges from +2 to −2 were calculated, in a supercell of 64 atoms whose images lie 10.5 Å apart. There, at one mean-value k-point, away from Γ, VASP relaxed eight defect structures with PBEsol, and then, with r²SCAN, the best at each charge that the defect held. A relaxation stops, often at its first step in the second functional, once it is predicted to gain under 4 meV more in the first or 8 meV in the second, and that gain is counted. One that runs out of steps may have up to 50 meV left. The size correction (after Kumagai and Oba) uses a static permittivity of 10.5 to 12.6 by axis.", "The remaining notes are on the crystal's structure and ground state.", "The gap in r²SCAN is typically 20 to 30% too narrow, by our tests."], "caution": "Some of these results are doubtful; see the notes after them.", "values": {"host_band_gap_eV": 2.91, "stable_charges": [2, 1, 0], "transition_levels": [{"charges": "+2/+1", "above_valence_band_eV": 0.61, "below_conduction_band_eV": 2.3}, {"charges": "+1/0", "above_valence_band_eV": 1.06, "below_conduction_band_eV": 1.85}]}, "structure": {"cell": {"a": 5.262, "c": 12.742}, "sites": [["Sr", "2b", 0, 0, 0.25], ["Sr", "4f", "1/3", "2/3", 0.6009], ["B", "2c", "1/3", "2/3", 0.25], ["P", "2a", 0, 0, 0], ["O", "6h", 0.4845, 0.969, 0.25]], "relaxed_in": "r²SCAN", "starting_structure": "a measured one from the Crystallography Open Database"}, "ground_state": {"method": "r²SCAN", "program": "our DFT code", "energy_above_hull_meV_per_atom": 0, "magnetic_order": "none"}, "notes_on_the_results": {"notes": ["VASP then ran HSE06 on four of the defect's structures and on the perfect cell, with the atoms held. Those are the states that were stable in r²SCAN or might become so, and the hybrid hasn't tested any other charge. The valence-band top is the perfect cell's highest level, moved by r²SCAN's step from its k-point to the true top, and the gap of 2.9 eV is HSE06's by our DFT code.", "As the Fermi level rises through the gap, the defect's charge goes from +2 to +1, then 0. (+2/+1) lies 0.61 eV above the valence-band top and 2.30 eV below the conduction-band bottom. (+1/0) lies 1.06 eV above the valence-band top and 1.85 eV below the conduction-band bottom. No negative state was found to be stable in the gap (though the crossing (0/−1) lies only 0.20 eV inside the conduction band).", "Counting from the valence-band top, the study from r²SCAN's energies, in the same gap, has (+2/+1) at 0.50 eV; (+1/0) at 1.09 eV.", "At a charge of +2, its nearest B (at first 1.38 Å away) moves about 0.45 Å outwards. At a charge of +1, with one unpaired electron and 63% of the atoms' spin on one B and one O, its nearest B (at first 1.38 Å away) moves about 0.1 Å outwards. At a charge of 0, its nearest B (at first 1.38 Å away) moves about 0.1 Å inwards.", "HSE06 often makes so wide a gap too narrow, by a few tenths of an eV or, in the widest, by over 2 eV, so levels may lie further from one edge or both than is given, and one just inside the true gap may be missed."]}, "run_times": {"this_property": ["Our DFT code, r²SCAN single point (16 atoms, 50 k-points): 11 s on 4 vCPUs (AMD EPYC).", "Our DFT code, HSE06 single point with band energies (16 atoms, 50 k-points, bands at 2 k-points): 55 s on 16 vCPUs (AMD EPYC).", "Our DFT code, r²SCAN single point with band energies (16 atoms, 108 k-points, bands at 4 k-points): 12 s on 4 vCPUs (AMD EPYC).", "Our DFT code, r²SCAN DFPT Γ-point phonons, permittivity and Born charges with their ground state (16 atoms, 75 k-points, further k-points of its own for the field's response): 39 s on 16 vCPUs (AMD EPYC).", "pydefect, finite-size charge corrections, 14 runs: 2 to 3 s each on 4 vCPUs, summing to 31 s.", "Its runs, timed or not, include those on the perfect crystal, and the semilocal search for the defect's structures."]}}